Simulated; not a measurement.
{"formula": "Y3RhPt2Sn3", "space_group": "P-62m", "property": "Bader charges", "method": {"name": "r²SCAN, with Bader's analysis of the density", "program": "our DFT code", "known_error": "In our tests on over 100 crystals, our DFT code's and VASP's mean charges of an element differed by 0.01 e in the median, and by about 0.3 e at most, in perchlorates, where our DFT code's match a calculation with all the electrons."}, "notes": ["A Bader charge is not an oxidation state: in a salt it's usually smaller, and in an alloy it also counts how the atoms share the space.", "Our own script averages the atoms' charges, and gives any maximum of the density on a bond between two like atoms of a non-metal or metalloid to those atoms.", "Electrons between the atoms, as in an electride, count as an atom's unless the density has a maximum there.", "The values leave out spin–orbit coupling."], "structure": {"cell": {"a": 7.533, "c": 3.912}, "sites": [["Y", "3f", 0.4062, 0, 0], ["Rh", "1a", 0, 0, 0], ["Pt", "2d", "1/3", "2/3", 0.5], ["Sn", "3g", 0.7445, 0, 0.5]], "relaxed_in": "r²SCAN", "starting_structure": "a calculated one from the Open Quantum Materials Database"}, "values": {"mean_charges_e": {"Y": 1.74, "Rh": -1.23, "Pt": -1.85, "Sn": -0.1}, "mean_basin_volumes_Å3": {"Y": 15.0, "Rh": 21.4, "Pt": 28.3, "Sn": 23.1}}, "ground_state": {"method": "r²SCAN", "program": "our DFT code", "energy_above_hull_meV_per_atom": 0, "magnetic_order": "none"}, "run_times": {"this_property": ["Our DFT code, r²SCAN single point with Bader charges (9 atoms, 637 k-points): 31 s on 4 vCPUs (AMD EPYC)."]}}